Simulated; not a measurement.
{"step": "Ni(tmeda)Cl2* + Al(C2H5)2* → Ni(tmeda)Cl* + Al(C2H5)2Cl*", "abbreviations": {"tmeda": "tetramethylethylenediamine, C6H16N2"}, "face": "Ni₂Al₃(10-11)", "about": "Part of a network of reactions for the thermal atomic layer deposition of Ni2Al3 on itself. The slab was cut from the crystal at rev-vdW-DF2's lattice (a = 4.023, c = 4.895 Å), and is 8.5 Å thick, with its lowest 56% of atoms held and Al outermost. In rev-vdW-DF2 it had the lowest surface energy of 27 endings of 9 low-index faces that aren't polar, each in its smallest cell, at chemical potentials midway between those of the film's equilibria with its two neighbouring solids. In rev-vdW-DF2's tests of this slab with Cl, CO and an adatom, a finer k-mesh than the energies' moved an energy of adsorption by up to 0.01 eV (0.9%), a wider cell (where the site was the same) by 0.01 eV (0.9%), and more held layers by 0.04 eV (2.9%), where the percentages are of those energies' mean size.", "method": "Plane-wave PAW DFT in our DFT code. rev-vdW-DF2 made the structures and vibrations, from starts that learned potentials proposed, and r²SCAN+rVV10, optB88-vdW and RPBE are single points on those structures. optB88-vdW is close kin to rev-vdW-DF2, so their agreement shows little, and RPBE has no dispersion, so it binds large fragments too weakly. A star marks what is adsorbed. Each fragment is alone in its cell on a clean face, where a film that grows is crowded and rough. Energies are electronic, with no zero-point energy unless they say so. The slab is Al96Ni48, with its lowest 80 atoms held, in a cell of 1.93 nm² by 27.5 Å, with a dipole correction. Its k-mesh is 2×2 shifted for structures and 3×3 for energies, which are extrapolated from a Gaussian smearing of 0.2 eV. Each energy had a search for lower electronic states. rev-vdW-DF2's also tested for a magnet, and the other methods have spin only where it found one. Wavenumbers are with the slab held still, so by the reduced mass the stretch of a bond to one of its atoms is too low, by up to about half where that atom is much the lighter. Reactants and products are each at their lowest found, and apart, from runs that aren't among those timed here. For a metal complex that any cycle doses, a whole silane, H2, O2, O3 and N2O, that is only among the forms in which it lands from the gas. Atoms count as bonded within 1.22 times the sum of their covalent radii plus 0.1 Å, and hollows of different stacking aren't told apart.", "search": "The learned potential PET-MAD began 36 scans and 80 guesses with the bonds half made, and refined the lowest, which it also tried at 24 other places. Another learned potential climbed from 32 copies of the lowest tops. DFT tried 1 of the lowest paths, and a lower one may exist. Moves between sites and conformers are taken to be faster than the step. One calculator jumped between all these structures, which is the likely cause of any warning on its trajectory's energy.", "known_errors": ["Against 15 barriers of small molecules on Ru, Rh, Ir and NiAl, derived from measurements (three are those of functionals that match molecular beams, one of them RPBE), the mean absolute error was 0.41 eV (46% of the mean size) in rev-vdW-DF2, 0.50 (55%) in r²SCAN+rVV10, 0.35 (39%) in optB88-vdW and 0.16 (18%) in RPBE. On average rev-vdW-DF2 put the 7 from the gas 0.56 eV (77%) too low, the 5 splittings on the surface 0.29 eV (31%) too low and the 3 recombinations 0.28 eV (22%) too high. In rev-vdW-DF2, 29 differences between them of over 0.2 eV (0.87 on average) were 58% off, and 86% had the right sign. So rev-vdW-DF2 missed our pass mark (0.2 eV and 25%, with differences under 50% off and 85% right in sign). RPBE met it. Trends between faces are barely tested. No measured case had a halogen, a precursor or a large ligand, or was on Mo or a silicide.", "In all 26 whole reactions that were checked against tabulated enthalpies (of metal halides, carbonyls and RuO₄), all four methods put the way from the gaseous precursor to the film too far uphill, by a mean 1.6 to 1.9 eV a molecule (47% to 57% of the mean size). Their spread doesn't show this error, and how it's shared among the steps is unknown.", "A random 162 steps were searched again on PET-MAD alone, about three times as hard and from another seed. In rev-vdW-DF2 its top was over 0.1 eV lower (about 14% of a typical barrier) in 24, and that much higher in 11. Only 10 of the lower ones were converged saddles that lead to the products, and those were at most 0.5 eV lower.", "As a test of the program alone, VASP made r²SCAN+rVV10 single points on the same structures for 1099 steps of smaller fragments without spin. Its barriers differed from our DFT code's by a mean 0.004 eV (0.6% of their mean size), and by at most 0.03."], "outcome": "The top is a saddle that was converged on DFT's forces, with a negative curvature along its mode. DFT relaxations from its two sides gave the structures before and after it. Those could stop at 0.05 eV/Å, so either may be a shelf and no true minimum.", "top_above_the_reactants_eV": {"rev-vdW-DF2": 0.64, "r²SCAN+rVV10": 0.7, "optB88-vdW": 0.64, "RPBE": 0.88, "range": "0.24 eV, 34% of their mean size (0.06 eV without RPBE)"}, "reaction_energy_eV": {"rev-vdW-DF2": -0.45, "r²SCAN+rVV10": -0.32, "optB88-vdW": -0.54, "RPBE": -0.68, "range": "0.36 eV, 72% of their mean size (0.22 eV without RPBE)", "signs": "agree"}, "rates": {"about": "By transition-state theory, at kT/h over the highest in free energy of the top and the two sides, with no tunnelling, diffusion or count of equivalent paths. Where two fragments meet, a constant is per site, and is to be multiplied by both coverages. The adsorbate's atoms vibrate harmonically on a rigid slab, with imaginary modes and those under 50 cm⁻¹ raised to that, which understates the entropy of what is loosely bound.", "°C": [200, 300, 400], "forward": {"rev-vdW-DF2_zero_point_change_to_the_top_eV": 0.01, "rev-vdW-DF2_prefactor_over_the_top_at_300_°C_per_s": "9.7e+11", "log10_rate_constant_per_s": {"rev-vdW-DF2": [5.1, 6.3, 7.1], "r²SCAN+rVV10": [4.4, 5.8, 6.7], "optB88-vdW": [5.1, 6.3, 7.1], "RPBE": [2.6, 4.2, 5.4], "range": [2.5, 2.1, 1.7], "range_without_RPBE": [0.7, 0.5, 0.4]}}, "backward": {"rev-vdW-DF2_zero_point_change_to_the_top_eV": 0.01, "rev-vdW-DF2_prefactor_over_the_top_at_300_°C_per_s": "3.8e+11", "log10_rate_constant_per_s": {"rev-vdW-DF2": [-0.2, 1.9, 3.3], "r²SCAN+rVV10": [0.6, 2.5, 3.9], "optB88-vdW": [-1.1, 1.1, 2.7], "RPBE": [-5.0, -2.1, -0.1], "range": [5.6, 4.6, 4.0], "range_without_RPBE": [1.7, 1.4, 1.2]}}}, "in_rev-vdW-DF2": {"apart": {"Ni(tmeda)Cl2*": "Ni to 4 Al; N to 1 Al; Cl to 1 Al (×2)", "Al(C2H5)2*": "Al to 4 Al; C to 1 Al", "Al(C2H5)2Cl*": "Al to 1 Al; Cl to 1 Al", "Ni(tmeda)Cl*": "Ni to 4 Al; N to 1 Al; Cl to 1 Al"}, "along_the_path": {"before": {"eV_against_the_top_on_the_structures_mesh": -0.16, "parting_Ni1–Cl27_Å": 2.54, "forming_Cl27–Al28_Å": 3.84, "bonded": "Ni to 4 Al; N to 1 Al; Cl to 1 Al (×2); Al to 4 Al and 1 Ni; C to 1 Al"}, "top": {"eV_against_the_top_on_the_structures_mesh": 0.0, "parting_Ni1–Cl27_Å": 3.27, "forming_Cl27–Al28_Å": 3.54, "bonded": "Ni to 4 Al; N to 1 Al; Cl to 1 Al; Cl to 2 Al; Al to 4 Al and 1 Ni; C to 1 Al"}, "after": {"eV_against_the_top_on_the_structures_mesh": -0.46, "parting_Ni1–Cl27_Å": 4.38, "forming_Cl27–Al28_Å": 2.31, "bonded": "Ni to 4 Al; N to 1 Al; Cl to 1 Al (×2); Al to 4 Al and 1 Ni; C to 1 Al"}}, "at_the_top": {"bonds_to_the_slab_Å": {"Ni1–Al(s)": [2.35, 2.41, 2.43, 2.47], "N17–Al(s)": [2.28], "Cl26–Al(s)": [2.33], "Cl27–Al(s)": [2.53, 2.53], "Al28–Al(s)": [2.58, 2.61, 2.83, 2.85], "Al28–Ni(s)": [2.78], "C29–Al(s)": [2.29]}, "own_bonds_Å": {"Ni1–N6": 2.11, "C2–N6": 1.48, "N6–C7": 1.48, "N6–C11": 1.49, "C11–C14": 1.52, "C14–N17": 1.5, "N17–C18": 1.48, "N17–C22": 1.49, "Ni1–Cl26": 2.43, "Al28–C29": 2.15, "C29–C32": 1.54, "Al28–C36": 2.0, "C36–C39": 1.53}, "bader_charge_e": -3.02, "bader_charges_e": {"Ni1": -1.3, "C2": 0.29, "N6": -0.93, "C7": 0.29, "C11": 0.29, "C14": 0.27, "N17": -1.08, "C18": 0.28, "C22": 0.28, "Cl26": -0.76, "Cl27": -0.84, "Al28": 1.49, "C29": -0.84, "C32": 0.02, "C36": -0.64, "C39": 0.04}, "work_function_eV": {"clean": 3.88, "with_it": 3.15}, "d_band_centre_of_the_bonded_atoms_when_clean_eV": -2.23, "largest_move_of_a_slab_atom_Å": 0.29, "wavenumbers_cm-1": "23i 44 63 69 73 76 82 85 95 106 119 120 129 129 137 140 146 159 164 167 169 178 194 201 211 215 230 248 250 255 270 288 290 307 311 317 327 344 390 438 445 467 491 494 519 553 593 785 805 846 874 907 933 940 959 976 977 986 995 1005 1050 1056 1076 1088 1121 1130 1158 1165 1171 1174 1194 1215 1217 1224 1259 1295 1330 1353 1362 1369 1376 1385 1386 1391 1408 1413 1414 1424 1424 1425 1426 1433 1434 1440 1444 1446 1448 1450 1454 1460 2854 2868 2877 2883 2885 2897 2900 2905 2909 2912 2913 2918 2950 2960 2966 2969 2976 2981 2993 2997 3005 3007 3020 3024 3033 3059", "structure_Å": "Ni1 0.00 0.00 1.50; C2 -0.52 -0.07 4.44; H3 -0.98 -1.05 4.25; H4 -0.95 0.37 5.36; H5 0.55 -0.22 4.56; N6 -0.75 0.83 3.28; C7 0.01 2.08 3.51; H8 1.09 1.85 3.52; H9 -0.18 2.78 2.69; H10 -0.28 2.55 4.47; C11 -2.19 1.19 3.19; H12 -2.47 1.77 4.10; H13 -2.31 1.87 2.33; C14 -3.08 -0.04 3.05; H15 -3.21 -0.51 4.04; H16 -2.59 -0.78 2.40; N17 -4.44 0.22 2.49; C18 -5.06 1.39 3.15; H19 -6.10 1.48 2.79; H20 -5.06 1.26 4.24; H21 -4.53 2.31 2.87; C22 -5.25 -0.98 2.83; H23 -6.27 -0.87 2.43; H24 -5.30 -1.09 3.93; H25 -4.79 -1.88 2.40; Cl26 2.00 -1.05 2.41; Cl27 -1.03 -3.03 2.19; Al28 1.08 -5.83 1.71; C29 -0.17 -7.42 2.44; H30 -0.35 -8.48 2.17; H31 0.67 -7.54 3.16; C32 -1.41 -6.86 3.15; H33 -1.30 -5.81 3.44; H34 -1.66 -7.44 4.05; H35 -2.30 -6.91 2.48; C36 1.88 -4.91 3.30; H37 2.15 -3.89 2.98; H38 2.84 -5.43 3.46; C39 1.09 -4.85 4.61; H40 1.68 -4.38 5.41; H41 0.80 -5.85 4.97; H42 0.16 -4.26 4.49; Al(s) -1.03 -1.70 0.04; Al(s) 1.08 1.49 -0.05; Al(s) -1.53 0.90 -0.03; Al(s) 1.61 -1.19 0.12; Al(s) -4.53 0.44 0.22; Al(s) -0.78 -4.41 0.09; Ni(s) 0.94 -5.69 -1.06; Al(s) 2.76 -6.94 0.06; Al(s) -0.03 -7.55 0.16; Al(s) 2.40 -4.13 -0.13"}}, "notes": ["Whatever has over nine atoms other than H is in a wider cell than the rest. Each energy is taken against its own cell's clean slab."], "run_times": ["a search for a fragment's poses with the learned potential PET-MAD (171 atoms): 2,058 s on 16 vCPUs (Intel Xeon).", "a search for a step's saddles with the learned potential PET-MAD (186 atoms): 8,802 s on 16 vCPUs (Intel Xeon).", "rev-vdW-DF2 search for a saddle and its ends in our DFT code, with the learned potential PET-MAD choosing the steps (186 atoms): 1,147 s on 16 vCPUs (AMD EPYC).", "rev-vdW-DF2 relaxation of a slab in our DFT code (144 atoms): 128 s on 16 vCPUs (Intel Xeon).", "rev-vdW-DF2 single point on a slab in our DFT code, with a search for lower electronic states, 2 runs (144 atoms): 99 to 707 s each on 16 vCPUs (AMD EPYC, Intel Xeon).", "r²SCAN+rVV10 single point on a slab in our DFT code, with a search for lower electronic states, 2 runs (144 to 186 atoms): 380 to 641 s each on 16 vCPUs (Intel Xeon).", "optB88-vdW single point on a slab in our DFT code, with a search for lower electronic states, 2 runs (144 to 186 atoms): 102 to 133 s each on 16 vCPUs (AMD EPYC).", "RPBE single point on a slab in our DFT code, with a search for lower electronic states, 2 runs (144 to 186 atoms): 76 to 189 s each on 16 vCPUs (AMD EPYC, Intel Xeon).", "searches for saddles and their ends with a learned potential, and not DFT (186 atoms): 39 s on one shared H100.", "a run of our DFT code that needed more memory (186 atoms): 335 s on 16 vCPUs (AMD EPYC).", "rev-vdW-DF2 single point on a slab in our DFT code, with a search for lower electronic states (186 atoms): 410 s on 32 vCPUs (AMD EPYC).", "rev-vdW-DF2 force constants of an adsorbate by finite differences in our DFT code, 7 runs (186 atoms): 1,437 to 4,844 s each on 16 vCPUs (AMD EPYC, Intel Xeon)."]}